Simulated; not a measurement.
{"formula": "Eu3V2O3S4", "space_group": "P6_3", "property": "band gap", "method": {"name": "HSE06, without phonons or spin–orbit coupling", "program": "our DFT code", "known_error": "In our tests on three rock-salt chalcogenides of divalent europium, HSE06's gap was 1 to 1.5 eV narrower than the measured one, and we have no test on its other compounds."}, "notes": ["With divalent europium this gap depends on the code: VASP's is usually about 0.3 eV narrower than our DFT code's.", "HSE06 can hold up moments and open a false gap in a compound that is really a metal, as many with one d electron or a mixed valence are.", "HSE06 with spin–orbit coupling isn't set up here for magnets.", "The remaining notes are on the crystal's structure and ground state.", "r²SCAN can make the volume of a compound of divalent Eu 5% too small.", "r²SCAN can give a metal moments that are too large, or that the real one lacks, and can choose the wrong order."], "caution": "The crystal's structure or ground state is in some doubt; see the notes after the results.", "values": {"band_gap_eV": 0.67, "gap_type": "direct", "valence_top_at": "L", "conduction_bottom_at": "L", "least_direct_gap_eV": 0.67, "band_gap_with_spin_orbit_eV": null}, "structure": {"cell": {"a": 9.529, "c": 5.689}, "sites": [["Eu", "6c", 0.0634, 0.3716, 0], ["V", "2a", 0, 0, 0.2641], ["V", "2b", "1/3", "2/3", 0.6243], ["O", "6c", 0.1425, 0.6024, 0.727], ["S", "2b", "1/3", "2/3", 0.2355], ["S", "6c", 0.0389, 0.2341, 0.5138]], "relaxed_in": "r²SCAN", "starting_structure": "a guess, made by putting other elements into another crystal's structure, and relaxing or resizing it with learned potentials"}, "ground_state": {"method": "r²SCAN", "program": "our DFT code", "energy_above_hull_meV_per_atom": 0, "band_gap_eV": 0.0, "magnetic_order": "ferrimagnetic", "kind_of_order_is_decided_in_this_method": false}, "notes_on_the_results": {"notes": ["Both edges belong to the majority spin.", "The valence bands are as high at A, to within 0.01 eV.", "The structure was relaxed as a metal's, since r²SCAN leaves it no gap.", "The remaining notes are on the crystal's structure and ground state.", "The magnetic order is undecided, since the lowest states are too close to rank with confidence.", "In its magnetic order, a distortion shifts atoms by up to 0.01 Å, which is averaged out in the structure that is given.", "r²SCAN puts europium's filled 4f states too high, which often closes a gap, and then makes its magnetic order unreliable. In that functional the crystal's electrons nearly fill whole bands, so the real one may well be a semiconductor."]}, "run_times": {"this_property": ["Our DFT code, HSE06 single point with band energies, 3 runs (24 atoms, 45 k-points, spin-polarised): from 2.3 min to 2.7 min (both of those: bands at 8 k-points) on 32 vCPUs (AMD EPYC), summing to 7.4 min.", "Our DFT code, PBEsol+U single point, 2 runs (24 atoms, 8 k-points, spin-polarised): 19 to 20 s each on 4 vCPUs (AMD EPYC).", "Our DFT code, PBEsol+U search for the lowest filling of the orbitals (24 atoms, 8 k-points, spin-polarised, light settings): 3.0 min on 4 vCPUs (AMD EPYC).", "Together these used 4.2 vCPU-hours."]}}